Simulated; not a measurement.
{"formula": "Sc7S", "space_group": "Cmcm", "property": "relaxed structure and formation energy", "method": {"name": "r²SCAN", "program": "dft", "known_error": "On alloys and other crystals with few anions or none in our tests, it missed measured formation enthalpies by 0.05 eV per atom and volumes by 1.5% on average. Its competing phases and elements may have used one too. Put on one zero, their energies agreed within 0.13 meV per atom in nine of ten, but about one magnetic run in fifty ended in another state."}, "notes": ["The hull is built from a list of measured and predicted phases of these elements, in the same method. Most of those were relaxed by a learned potential and then loosely by DFT, which in a few left the potential's cell as it was.", "In our tests the cohesive energies of 22 transition metals missed by 0.4 eV per atom on average, and a compound carries its elements' errors in proportion.", "The states at the Fermi level are averaged over about 0.1 eV.", "A label such as Sc1 counts that element's sites, in the structure's order.", "The formation energy is relative to hcp Sc (ferromagnetic in r²SCAN, unlike the real metal; the moments lower it by about 40 meV per atom) and orthorhombic S₈.", "Our list of phases has no other structure of this formula, so none was compared."], "caution": "Some of these results are doubtful; see the notes after them.", "values": {"formation_energy_eV_per_atom": -0.473, "energy_above_hull_meV_per_atom": 58, "cohesive_energy_eV_per_atom": 4.37, "band_gap_eV": 0.0, "states_at_fermi_level_per_eV_per_atom": 0.75, "unenhanced_sommerfeld_coefficient_mJ_per_K2_per_mol_of_atoms": 1.76, "density_g_per_cm3": 3.2, "volume_Å3_per_atom": 22.5, "magnetic_order": "ferromagnetic", "kind_of_order_is_decided_in_this_method": false, "net_moment_μB_per_formula_unit": 1.78, "dimensions_of_bonding": 3, "is_polar": false, "nearest_neighbours_Å": {"Sc–S": 2.7, "Sc–Sc": 3.04}, "neighbours": {"Sc1": "2 S at 2.70 Å (81° apart) and 12 Sc at 3.13 to 3.70 Å", "Sc2": "12 Sc at 3.04 to 3.52 Å [anticuboctahedron]", "Sc3": "2 S at 2.73 Å (80° apart) and 12 Sc at 3.22 to 3.70 Å", "Sc4": "1 S at 2.85 Å and 11 Sc at 3.11 to 3.52 Å", "S": "8 Sc (2 at 2.70, 4 at 2.73 and 2 at 2.85 Å)"}, "lowest_mixture_of_other_formulas": [{"formula": "Sc", "share_of_atoms": 0.75}, {"formula": "ScS", "space_group": "P6_3/mmc", "share_of_atoms": 0.25, "formation_energy_eV_per_atom": -2.123, "structure_is_by_analogy": true}], "energy_above_that_mixture_meV_per_atom": 58}, "structure": {"cell": {"a": 3.516, "b": 11.473, "c": 17.849}, "sites": [["Sc", "4c", 0, 0.0346, 0.25], ["Sc", "8f", 0, 0.1446, 0.0153], ["Sc", "8f", 0, 0.2522, 0.6558], ["Sc", "8f", 0, 0.476, 0.1101], ["S", "4c", 0, 0.3558, 0.25]], "relaxed_in": "r²SCAN", "before_relaxation": {"source": "a guess, made by putting other elements into a known structure and scaling its cell", "space_group": "Cmcm", "cell": {"a": 3.455, "b": 11.335, "c": 18.252}, "sites": [["Sc", "4c", 0, 0.062, 0.25], ["Sc", "8f", 0, 0.1423, 0.0126], ["Sc", "8f", 0, 0.2552, 0.6454], ["Sc", "8f", 0, 0.48, 0.109], ["S", "4c", 0, 0.352, 0.25]]}}, "notes_on_the_results": {"notes": ["DFT reaches this structure both by itself and after a learned potential has taken the relaxation's first steps. No distortion of lower symmetry was looked for, except any that an order of spins or orbitals brings, so the crystal may be unstable against one.", "The magnetic order is undecided, since the lowest states are too close to rank with confidence. DFT often gives a metal weak moments that the real one lacks, so this one's may not be real.", "In its magnetic order, a distortion shifts atoms by up to 0.02 Å, which is averaged out in the structure that is given. Before that averaging, half of Sc4 has 1 S at 2.87 Å and half has 1 S at 2.83 Å."]}, "run_times": {"relaxation_and_ground_state": ["The learned potential PET-MAD, first guess at the structure, which DFT may not use (16 atoms): 11 s on 4 vCPUs (Intel Xeon).", "r²SCAN single point, 3 runs (16 atoms): from 22 s (160 k-points, light settings) to 57 s (40 k-points, spin-polarised) on 4 vCPUs (AMD EPYC), summing to 2.0 min.", "r²SCAN single point, 23 runs (spin-polarised): from 20 s (16 atoms, 160 k-points, light settings) to 3.9 min (16 atoms, 320 k-points) on 16 vCPUs (AMD EPYC), summing to 37 min.", "r²SCAN relaxation, 5 runs (spin-polarised): from 49 s (16 atoms, 48 k-points, 7 steps) to 9.1 min (16 atoms, 320 k-points, 6 steps) on 16 vCPUs (AMD EPYC), summing to 17 min.", "r²SCAN single point, 2 runs (16 atoms, 160 k-points, spin-polarised, light settings): 3.6 to 4.6 min each on 16 vCPUs (AMD EPYC).", "r²SCAN single point with band energies (16 atoms, 320 k-points, bands at 150 k-points, spin-polarised): 2.8 min on 16 vCPUs (AMD EPYC).", "Together these used 18 vCPU-hours."]}}